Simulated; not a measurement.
{"formula": "Ag3RhF8", "space_group": "C222", "property": "dielectric response", "method": {"name": "PBEsol+U (U = 5 eV on Ag) perturbation theory, at 0 K", "program": "dft", "known_error": "In our tests of PBEsol on magnetic insulators, nearly all with a U, the electronic permittivity was typically 17% above the measured one (17 crystals, whose mean errors ran from 5 to 40%), and the static one typically 15% off, mostly too high, and at worst by about 43% (19, many measured at room temperature), but no tested crystal had a moment on a 4d or 5d metal."}, "notes": ["HSE06, or a U, can also open a gap in a crystal that is really a metal, and an insulator's response then doesn't apply to it.", "The remaining notes are on the crystal's structure and ground state.", "Without a U, r²SCAN can turn an insulating oxide or halide with moments into a metal.", "r²SCAN can give a metal moments that are too large, or that the real one lacks, and can choose the wrong order."], "caution": "Some of these results are doubtful; see the notes after them.", "values": {"static_permittivity": null, "electronic_permittivity": null, "ionic_permittivity": null, "refractive_index": null, "principal_refractive_indices": null, "birefringence": null, "reflectance_below_the_gap": null, "electronic_polarisability_Å3_per_formula_unit": null, "static_permittivity_tensor": null, "electronic_permittivity_tensor": null, "born_charges_e": null, "infrared_active_frequencies_cm-1": null, "permittivity_that_each_adds": null, "other_optical_frequencies_cm-1": null, "highest_polar_longitudinal_frequency_cm-1": null}, "structure": {"cell": {"a": 5.537, "b": 10.596, "c": 6.777}, "sites": [["Ag", "2a", 0, 0, 0], ["Ag", "4k", 0.25, 0.25, 0.7527], ["Rh", "2d", 0, 0, 0.5], ["F", "4g", 0, 0.1983, 0], ["F", "4h", 0, 0.1849, 0.5], ["F", "8l", 0.2356, 0.0053, 0.7112]], "relaxed_in": "r²SCAN", "starting_structure": "a calculated one from the Alexandria database"}, "ground_state": {"method": "r²SCAN", "program": "dft", "energy_above_hull_meV_per_atom": 42, "magnetic_order": "antiferromagnetic", "kind_of_order_is_decided_in_this_method": false}, "notes_on_the_results": {"notes": ["No permittivity is given. In r²SCAN the gap is under 0.3 eV, so the crystal was relaxed again in PBEsol+U, with a U of 5 eV on Ag. These results are for that crystal, and the structure that is given is the one from which it began. The new cell is 10.6% larger, and its gap on the k-mesh is 0.04 eV. In PBEsol+U the crystal has no gap, so it screens a steady field completely.", "The crystal has no gap in r²SCAN, and a separate run found one of 0.41 eV in HSE06.", "The remaining notes are on the crystal's structure and ground state.", "The magnetic order is undecided, since the lowest states are too close to rank with confidence.", "In its magnetic order, a distortion strains the crystal by up to 0.9% and shifts atoms by up to 0.05 Å, which is averaged out in the structure that is given."]}, "run_times": {"this_property": ["PBEsol+U single point, 4 runs (24 atoms, spin-polarised): from 17 s (12 k-points, light settings) to 42 s (24 k-points) on 4 vCPUs (AMD EPYC), summing to 1.8 min.", "PBEsol+U single point (24 atoms, 245 k-points, spin-polarised): 77 s on 16 vCPUs (AMD EPYC).", "PBEsol+U search for the lowest filling of the orbitals, 2 runs (24 atoms, 12 k-points, spin-polarised, light settings): 16 to 20 s each on 4 vCPUs (AMD EPYC).", "PBEsol+U relaxation, 2 runs (24 atoms, spin-polarised): 43 s (90 k-points, 2 steps) and 92 s (96 k-points, 8 steps) on 16 vCPUs (AMD EPYC).", "PBEsol+U single point with band energies (24 atoms, 245 k-points, bands at 183 k-points, spin-polarised): 2.8 min on 16 vCPUs (AMD EPYC).", "Together these used 1.8 vCPU-hours."]}}